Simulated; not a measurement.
{"material": "amorphous SiO₂/largely crystalline HfO₂ with an oxide layer of 75% Ho and 25% Gd", "family": "dipole layers between amorphous silica and largely crystalline hafnia", "design": {"dopant": "Ho", "codopant": "Gd", "share": 25}, "added_cations_1e14_per_cm2": {"Gd": 1.81, "Ho": 5.44}, "method": "Learned potentials made this structure. NEP89 quenched the two films, and PET-MAD relaxed them, and then, with every mass set to 25 u, melted the middle of the stack at 5000 K, held it at 3200 K for 4.5 ps, cooled it to 1400 K in 9 ps and then to 100 K, and relaxed it. r²SCAN in VASP at 420 eV (PAW, Γ point, dipole correction) then relaxed it for up to 12 steps, towards 0.12 eV/Å. Atoms tagged 0 stayed where the potentials put them, and those tagged 2 moved as one body. A threshold shift is the vacuum step of a blank, which is the same stack with a layer of HfO₂, less this stack's. The learned potential is poor for open 4f shells, so it melted Y in place of Gd, and only the DFT relaxation tells the two apart. There Gd is trivalent, with its 4f electrons held in the core, so their levels are left out of the gap. The learned potential is poor for open 4f shells, so it melted Y in place of Ho, and only the DFT relaxation tells the two apart. There Ho is trivalent, with its 4f electrons held in the core, so their levels are left out of the gap. Our DFT code has no PAW file of Eu, Gd or Yb with 4f in the core, so VASP calculated these cells. The undoped ones are our DFT code's.", "check_against_measurements": "This method missed its check: for six elements, differences between mean shifts were 0.32 V off, where 0.25 was allowed and predicting no change gives 0.44. That supports a large change's direction, and not its size. The other quantities are unchecked. Measured with Gd alone, in other stacks: about −0.35 V from a cap of unknown dose, though +0.11 V without the gate's silicon overlayer (Caraveo-Frescas et al., Applied Physics Letters, 2012). No measured shift was compared for Ho.", "limits": "There is no silicon channel, gate metal or fixed charge, and the layer was put at the interface by hand. The potentials have no explicit long-range electrostatics. PET-MAD's energies favour large dipoles more than r²SCAN's do, so it probably exaggerates differences between layers. The slab's free faces can set its gap. The melt's height is fixed by an assumed volume for each oxide, which the added thickness mostly repeats.", "note": "This is one small glass. Its step scatters from glass to glass by 0.6 to 1.2 V, depending on the layer, so only the mean of many is a prediction. A state's shares are of its weight inside VASP's PAW spheres, and another division would give other shares.", "caution": "Some of these results are doubtful; see the notes after them.", "zero_of_the_shifts": "The blank only adds HfO₂ to HfO₂, which should shift nothing, yet its vacuum step lies 0.26 ± 0.05 V from that of the stack with no layer, for an unknown cause. So the zero of these shifts is unsure by about that much, and those from the blank were mostly more negative than the measured ones. This layer's mean shift is negative from the blank and positive from the stack with no layer, so the calculation doesn't show which way it moves a threshold.", "threshold_shift_of_all_cells_V": {"mean": -0.245, "standard_error": 0.076, "cells": 127, "mean_from_the_stack_with_no_layer": 0.015}, "r2SCAN": {"vacuum_step_hafnia_less_silica_eV": -1.458, "slab_gap_eV": 3.961, "highest_filled_state_shares": {"Si": 0.02, "O": 0.98, "Hf": 0.0, "Ho": 0.0, "Gd": 0.0}, "lowest_empty_state_shares": {"Si": 0.0, "O": 0.14, "Hf": 0.86, "Ho": 0.0, "Gd": 0.0}, "threshold_shift_V": 0.217, "largest_force_left_eV_per_angstrom": 0.338, "dopants": {"Gd": {"effective_coordination_number": 4.86, "oxygen_bond_angstrom": 2.262, "share_of_its_oxygens_on_Si": 0.64, "share_of_its_oxygens_on_Hf": 0.36}, "Ho": {"effective_coordination_number": 5.17, "oxygen_bond_angstrom": 2.223, "share_of_its_oxygens_on_Si": 0.44, "share_of_its_oxygens_on_Hf": 0.66}}, "Si_O_Si_bridges": 39, "oxygens_on_one_Si": 17, "O_O_bonds": 0}, "structure_from_the_learned_potentials": {"cell_angstrom": [10.5, 10.5, 29.0], "elements": "Si Si O O O O Si Si O Si Si Si O O Si O O O O O Si Si Si O Si Si O O Si Si O Si O O O O O Si Si O O O O O O O O O O O Si O Si O O O Si O O O Si O O O O O O O O Si Si O O O O O Hf Hf Hf O O O Hf O O O O O Hf O Hf O Hf O O O O Hf O O Hf O Hf Hf Hf O O Hf Hf O Hf O O O O O Hf O O O O O Hf Hf Hf O Hf O Hf O O O O O O Hf O O O O O Hf O Hf O O O Ho O Ho Gd Ho O O O O Ho Ho Gd O O Ho O O", "tags": "11101110100010000010101010011111000100001110011001001010010111100110010111211111121212222121212112221222111211222212111221212112221111222222112111111111111111111111", "positions_angstrom": [[3.451, 0.49, 12.306], [9.898, 1.643, 8.886], [1.688, 5.679, 9.553], [2.651, 1.291, 7.249], [4.858, 0.818, 11.692], [9.976, 8.048, 12.037], [3.594, 6.609, 11.523], [8.625, 1.405, 6.139], [7.612, 8.593, 13.143], [2.862, 2.906, 7.179], [1.826, 6.92, 8.532], [10.411, 3.842, 6.09], [3.67, 5.087, 10.883], [6.499, 3.457, 7.413], [7.624, 4.631, 7.457], [4.256, 3.054, 6.258], [7.015, 5.874, 6.633], [8.949, 10.359, 5.717], [8.716, 10.434, 11.763], [7.37, 8.236, 5.591], [9.452, 0.864, 12.962], [3.783, 0.12, 7.286], [2.579, 4.372, 9.917], [3.461, 9.398, 6.255], [8.518, 8.722, 11.785], [7.291, 8.768, 8.797], [8.755, 1.414, 7.782], [5.823, 1.787, 15.003], [7.376, 2.138, 15.073], [8.51, 4.002, 10.194], [7.708, 3.749, 15.102], [8.065, 5.277, 14.879], [2.096, 7.242, 5.386], [6.136, 8.044, 7.907], [7.091, 1.838, 5.653], [7.089, 5.796, 13.65], [9.135, 4.276, 7.002], [0.604, 6.722, 5.873], [6.324, 7.329, 6.444], [3.176, 3.6, 8.638], [2.553, 1.851, 12.666], [10.442, 10.494, 13.899], [7.46, 2.907, 10.722], [7.843, 4.937, 9.02], [9.776, 2.42, 5.508], [7.747, 8.297, 10.383], [1.646, 8.341, 9.315], [1.421, 3.504, 6.672], [3.222, 7.095, 7.709], [9.725, 3.106, 9.48], [3.409, 7.758, 6.231], [8.639, 8.682, 7.838], [5.478, 6.05, 13.842], [4.869, 7.239, 5.722], [3.853, 7.857, 10.492], [10.0, 7.893, 5.608], [8.78, 8.806, 6.19], [2.561, 10.019, 11.233], [7.026, 10.352, 9.045], [9.224, 4.906, 11.311], [1.283, 2.751, 12.153], [5.329, 7.306, 14.879], [1.655, 3.317, 10.697], [5.224, 0.85, 7.062], [3.758, 9.966, 8.747], [10.38, 1.951, 12.184], [7.658, 6.369, 16.028], [0.204, 5.249, 5.253], [0.657, 6.54, 7.491], [2.966, 9.114, 9.893], [5.748, 2.313, 6.541], [0.45, 0.629, 9.301], [2.936, 2.322, 16.168], [6.121, 6.013, 20.125], [7.983, 2.448, 23.742], [3.506, 0.505, 18.031], [7.552, 2.165, 18.311], [5.232, 4.152, 19.578], [4.862, 7.781, 19.62], [3.345, 10.139, 13.68], [2.263, 9.666, 16.25], [2.733, 5.952, 23.736], [10.231, 7.466, 19.582], [10.425, 2.45, 23.685], [3.858, 2.607, 19.389], [7.985, 5.946, 23.737], [2.726, 9.451, 23.739], [10.378, 7.703, 21.728], [9.129, 7.699, 23.314], [0.613, 8.064, 17.679], [6.542, 9.447, 22.214], [6.037, 9.53, 16.05], [9.13, 0.696, 23.317], [0.772, 9.454, 19.96], [7.656, 4.194, 21.925], [9.077, 5.8, 20.048], [8.132, 1.645, 16.432], [3.877, 0.699, 23.315], [5.129, 0.698, 21.73], [7.658, 0.695, 21.929], [2.282, 2.331, 18.107], [5.129, 7.697, 21.728], [3.877, 7.7, 23.312], [3.879, 4.2, 23.316], [10.241, 0.889, 19.649], [6.181, 9.408, 19.943], [1.131, 2.414, 20.063], [1.293, 5.952, 22.209], [7.21, 9.443, 17.949], [4.903, 6.565, 12.448], [6.543, 5.946, 22.214], [7.657, 7.699, 21.927], [5.129, 4.198, 21.732], [10.38, 0.699, 21.729], [6.069, 0.725, 18.043], [10.426, 5.951, 23.682], [0.425, 6.493, 16.259], [0.834, 0.742, 17.943], [4.226, 5.324, 18.415], [2.407, 7.703, 21.92], [2.408, 0.702, 21.923], [8.493, 8.128, 18.9], [6.542, 2.445, 22.215], [7.158, 8.257, 15.061], [1.29, 9.452, 22.209], [6.337, 2.301, 20.101], [4.817, 0.68, 19.631], [10.421, 9.452, 23.684], [1.294, 2.451, 22.211], [2.732, 2.451, 23.74], [1.246, 3.946, 17.91], [9.854, 5.705, 17.758], [1.171, 6.009, 20.08], [3.378, 7.781, 18.162], [5.168, 9.447, 23.682], [9.13, 4.196, 23.312], [5.174, 2.447, 23.688], [5.175, 5.951, 23.688], [7.978, 9.448, 23.747], [2.408, 4.201, 21.925], [2.188, 5.723, 15.826], [0.025, 4.399, 19.472], [10.38, 4.197, 21.726], [2.252, 9.4, 18.326], [2.201, 6.886, 12.352], [4.658, 4.896, 14.608], [6.023, 7.656, 17.946], [4.162, 6.482, 16.662], [3.64, 9.467, 19.973], [6.778, 0.95, 10.818], [2.794, 3.879, 14.763], [7.671, 6.085, 18.377], [0.441, 7.957, 14.88], [8.213, 1.523, 13.761], [8.536, 0.305, 18.825], [9.226, 2.743, 19.263], [0.029, 5.893, 12.545], [0.053, 9.882, 16.104], [1.444, 8.885, 13.22], [9.663, 5.552, 14.634], [1.249, 4.011, 13.176], [4.244, 0.388, 15.813], [8.525, 9.038, 16.336], [6.725, 4.019, 18.17]]}, "structure_after_r2SCAN": {"cell_angstrom": [10.5, 10.5, 29.0], "elements": "Si Si O O O O Si Si O Si Si Si O O Si O O O O O Si Si Si O Si Si O O Si Si O Si O O O O O Si Si O O O O O O O O O O O Si O Si O O O Si O O O Si O O O O O O O O Si Si O O O O O Hf Hf Hf O O O Hf O O O O O Hf O Hf O Hf O O O O Hf O O Hf O Hf Hf Hf O O Hf Hf O Hf O O O O O Hf O O O O O Hf Hf Hf O Hf O Hf O O O O O O Hf O O O O O Hf O Hf O O O Ho O Ho Gd Ho O O O O Ho Ho Gd O O Ho O O", "tags": "11101110100010000010101010011111000100001110011001001010010111100110010111211111121212222121212112221222111211222212111221212112221111222222112111111111111111111111", "positions_angstrom": [[3.585, 0.453, 12.173], [9.933, 1.652, 8.849], [1.691, 5.689, 9.578], [2.651, 1.291, 7.249], [4.937, 0.855, 11.497], [10.047, 7.788, 11.807], [3.723, 6.542, 11.392], [8.625, 1.405, 6.139], [7.717, 8.408, 12.962], [2.862, 2.906, 7.179], [1.826, 6.92, 8.532], [10.411, 3.842, 6.09], [3.7, 5.0, 10.824], [6.499, 3.457, 7.413], [7.624, 4.631, 7.457], [4.256, 3.054, 6.258], [7.015, 5.874, 6.633], [8.949, 10.359, 5.717], [8.923, 10.178, 11.546], [7.37, 8.236, 5.591], [9.596, 0.556, 12.782], [3.783, 0.12, 7.286], [2.557, 4.349, 9.896], [3.461, 9.398, 6.255], [8.632, 8.502, 11.602], [7.291, 8.768, 8.797], [8.755, 1.414, 7.782], [5.901, 1.441, 14.756], [7.454, 1.778, 14.753], [8.572, 3.988, 10.156], [7.74, 3.377, 14.705], [8.117, 4.9, 14.582], [2.096, 7.242, 5.386], [6.136, 8.044, 7.907], [7.091, 1.838, 5.653], [7.206, 5.586, 13.384], [9.135, 4.276, 7.002], [0.604, 6.722, 5.873], [6.324, 7.329, 6.444], [3.176, 3.6, 8.638], [2.634, 1.768, 12.575], [10.536, 10.225, 13.808], [7.573, 2.83, 10.664], [7.843, 4.937, 9.02], [9.776, 2.42, 5.508], [7.727, 8.158, 10.282], [1.632, 8.347, 9.292], [1.421, 3.504, 6.672], [3.222, 7.095, 7.709], [9.791, 3.138, 9.39], [3.409, 7.758, 6.231], [8.639, 8.682, 7.838], [5.564, 5.742, 13.479], [4.869, 7.239, 5.722], [3.876, 7.798, 10.366], [10.0, 7.893, 5.608], [8.78, 8.806, 6.19], [2.64, 9.942, 11.232], [7.026, 10.352, 9.045], [9.316, 4.836, 11.294], [1.312, 2.627, 12.066], [5.335, 6.911, 14.604], [1.648, 3.261, 10.637], [5.224, 0.85, 7.062], [3.758, 9.966, 8.747], [10.482, 1.728, 12.105], [7.627, 5.884, 15.787], [0.204, 5.249, 5.253], [0.657, 6.54, 7.491], [2.976, 9.082, 9.857], [5.748, 2.313, 6.541], [0.509, 0.66, 9.257], [3.048, 1.808, 15.894], [5.946, 5.445, 19.652], [7.974, 1.887, 23.33], [3.513, -0.055, 17.667], [7.617, 1.622, 17.964], [5.249, 3.563, 19.082], [4.877, 7.338, 19.288], [3.663, 10.109, 13.551], [2.31, 9.036, 15.775], [2.725, 5.392, 23.324], [10.216, 6.893, 19.186], [10.416, 1.89, 23.273], [3.847, 2.024, 19.084], [7.976, 5.386, 23.325], [2.718, 8.891, 23.327], [10.37, 7.142, 21.316], [9.121, 7.139, 22.903], [0.62, 7.598, 17.337], [6.534, 8.887, 21.802], [6.139, 9.08, 15.741], [9.122, 0.136, 22.905], [0.827, 8.901, 19.576], [7.647, 3.633, 21.513], [9.03, 5.232, 19.685], [8.263, 1.263, 16.072], [3.868, 0.138, 22.903], [5.12, 0.137, 21.318], [7.649, 0.134, 21.517], [2.302, 1.806, 17.735], [5.121, 7.136, 21.316], [3.868, 7.14, 22.9], [3.871, 3.639, 22.904], [10.302, 0.328, 19.258], [6.205, 8.919, 19.585], [1.157, 1.838, 19.672], [1.285, 5.392, 21.797], [7.22, 8.914, 17.62], [5.153, 6.47, 12.123], [6.534, 5.386, 21.802], [7.648, 7.138, 21.515], [5.12, 3.637, 21.32], [10.372, 0.138, 21.317], [6.1, 0.228, 17.668], [10.417, 5.391, 23.27], [0.476, 6.034, 15.945], [0.902, 0.17, 17.559], [4.305, 4.291, 17.544], [2.398, 7.142, 21.508], [2.4, 0.141, 21.511], [8.473, 7.591, 18.593], [6.534, 1.884, 21.803], [7.203, 7.787, 14.744], [1.282, 8.891, 21.798], [6.331, 1.769, 19.694], [4.816, 0.178, 19.251], [10.412, 8.891, 23.272], [1.285, 1.89, 21.8], [2.723, 1.891, 23.328], [1.144, 3.335, 17.493], [9.899, 5.295, 17.483], [1.149, 5.424, 19.694], [3.345, 7.097, 17.95], [5.159, 8.887, 23.27], [9.122, 3.635, 22.9], [5.165, 1.887, 23.276], [5.167, 5.391, 23.276], [7.97, 8.887, 23.335], [2.399, 3.64, 21.513], [2.26, 5.365, 15.523], [-0.014, 3.852, 19.082], [10.371, 3.636, 21.314], [2.294, 8.817, 17.93], [2.428, 6.803, 12.362], [4.757, 4.512, 14.091], [5.983, 7.165, 17.603], [4.226, 6.008, 16.334], [3.649, 8.961, 19.586], [6.932, 0.884, 10.869], [2.953, 3.434, 14.53], [7.644, 5.581, 18.028], [0.358, 7.514, 14.6], [8.218, 1.161, 13.415], [8.634, -0.247, 18.334], [9.254, 2.146, 18.966], [0.189, 5.834, 12.454], [-0.066, 9.413, 15.894], [1.866, 8.705, 13.477], [9.708, 5.176, 14.422], [1.28, 3.851, 13.115], [4.456, 0.038, 15.584], [8.542, 8.464, 16.057], [6.88, 3.48, 17.854]]}, "notes_on_the_results": {"known_limit": "Where our DFT code holds a lanthanide's 4f shell in the core, it uses pslibrary's PAW files with an added f projector. That projector was set by agreement with VASP, so a repeat in VASP isn't wholly independent. "}, "run_times": ["melt and quench of 2 cells with the learned potential PET-MAD, 64 runs (164 atoms): 2,476 to 5,236 s each on 4 vCPUs (AMD EPYC, Intel Xeon).", "r²SCAN relaxation in VASP, 128 runs (164 atoms): 1,748 to 6,874 s each on 16 vCPUs (AMD EPYC, Intel Xeon).", "HSE06 single point in VASP, 4 runs (164 atoms): 1,313 to 2,103 s each on 16 vCPUs (AMD EPYC, Intel Xeon)."]}